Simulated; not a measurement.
{"formula": "Ca3AlSb3", "space_group": "Pnma", "property": "lattice thermal conductivity", "of": {"temperature_K": 300}, "method": {"name": "the phonons' Boltzmann equation with three-phonon, four-phonon and isotope scattering, and wave-like tunnelling between branches, on forces from r²SCAN+rVV10", "program": "The DFT code, phono3py 4.13 and FourPhonon 1.3, with our own scripts for the force constants", "known_error": "In our test of r²SCAN near 300 K on 44 crystals that are bonded in three dimensions, it lay typically 13% above single crystals' measured values and 50% above polycrystals', and one in ten was off by a factor of 2."}, "notes": ["The crystal is taken as perfectly ordered, and any mixing of its elements on one kind of site, as in a solid solution, would usually lower the conductivity, and greatly if their masses differ widely.", "The conductivity is a mean over directions, for the perfect lattice as it is at 0 K, whether or not that survives to this temperature.", "The force constants were fitted to the forces in 50 randomly displaced supercells, with Born charges found by perturbation theory with r²SCAN.", "The strongest bonds set the cubic forces' share, which says little of a loosely held atom.", "The carriers' medians are weighted by the heat that each mode carries, and that of the free path needn't be the product of the other two. These medians follow whichever modes still carry the heat, so more scattering can raise them.", "The carriers' speed along a direction is only its part that way, and the figures that name no direction are of the mean.", "Branches are counted from the lowest at each wavevector.", "The phonons' mesh has 195 wavevectors, and a listed mode's share of the heat is that of all its equivalent wavevectors together. The modes nearest Γ also stand for the longer waves that the mesh misses, so their shares, and those of the lowest frequencies, depend on the mesh.", "Tunnelling between branches is in the conductivity, and is left out of the shares of the heat and of the medians.", "An element's sites are numbered in the order in which the structure lists them.", "Wavevectors q are in the reciprocal axes of the conventional cell.", "The values leave out spin–orbit coupling.", "The remaining notes are on the crystal's structure and ground state.", "Without spin–orbit coupling, a narrow gap in r²SCAN+rVV10 of a compound of Sb, Te, Hg or Tl can be too wide as well as too narrow.", "With spin–orbit coupling a gap in r²SCAN+rVV10 is usually too narrow, so it needn't be nearer the real one than the gap without."], "caution": "The crystal's structure or ground state is in some doubt; see the notes after the results.", "structure": {"cell": {"a": 12.851, "b": 4.486, "c": 14.225}, "sites": [["Ca", "4c", 0.0597, 0.25, 0.111], ["Ca", "4c", 0.2723, 0.25, 0.2797], ["Ca", "4c", 0.3492, 0.25, 0.9956], ["Al", "4c", 0.0667, 0.25, 0.7029], ["Sb", "4c", 0.0402, 0.25, 0.3509], ["Sb", "4c", 0.1128, 0.25, 0.8898], ["Sb", "4c", 0.2556, 0.25, 0.6194]], "relaxed_in": "r²SCAN+rVV10", "starting_structure": "a calculated one from the Materials Project"}, "values": {"conductivity_W_per_m_K": 1.9, "conductivity_by_axis_W_per_m_K": {"a": 1.8, "b": 2.8, "c": 1.2}, "isotopically_pure_conductivity_W_per_m_K": 1.9, "conductivity_in_100_nm_grains_W_per_m_K": 1.4, "conductivity_by_axis_within_one_100_nm_grain_W_per_m_K": {"a": 1.3, "b": 2.0, "c": 0.86}, "frequency_below_which_heat_is_carried_in_100_nm_grains_cm-1": {"50%": 49, "90%": 98}, "percent_of_heat_by_the_lowest_three_branches_in_100_nm_grains": 47, "lattice_thermal_diffusivity_mm2_per_s": 1.4, "isochoric_heat_capacity_MJ_per_m3_K": 1.35, "heat_carriers": {"median_free_path_nm": 29, "median_speed_km_per_s": 2.2, "median_lifetime_ps": 13, "percent_of_heat_capacity_that_carries_half_the_heat": 1.0}, "heat_carriers_along_the_best_direction": {"median_speed_km_per_s": 1.6, "median_lifetime_ps": 12, "percent_of_heat_capacity_that_carries_half_the_heat": 0.92}, "heat_carriers_along_the_worst_direction": {"median_speed_km_per_s": 1.7, "median_lifetime_ps": 15, "percent_of_heat_capacity_that_carries_half_the_heat": 0.29}, "frequency_below_which_heat_is_carried_cm-1": {"50%": 43, "90%": 89}, "percent_of_heat_by_frequency_cm-1": {"0 to 20": 9, "20 to 40": 38, "40 to 60": 28, "60 to 80": 12, "80 to 100": 6, "100 to 120": 2, "over 120": 5}, "percent_of_heat_by_branch": {"1": 19, "2": 16, "3": 22, "4": 5, "5": 7, "6": 2, "7 to 84": 28}, "modes_that_carry_the_most_heat": [{"branch": 3, "at": "q = (0, 1/13, 0)", "equivalent_wavevectors": 2, "frequency_cm-1": 26, "speed_km_per_s": 4.5, "lifetime_ps": 61, "percent_of_heat": 5.9}, {"branch": 3, "at": "q = (1/5, 0, 0)", "equivalent_wavevectors": 2, "frequency_cm-1": 22, "speed_km_per_s": 4.1, "lifetime_ps": 49, "percent_of_heat": 3.5}, {"branch": 5, "at": "q = (1/5, 1/13, 1/3)", "equivalent_wavevectors": 8, "frequency_cm-1": 45, "speed_km_per_s": 3.5, "lifetime_ps": 13, "percent_of_heat": 2.9}, {"branch": 3, "at": "q = (1/5, 1/13, 0)", "equivalent_wavevectors": 4, "frequency_cm-1": 35, "speed_km_per_s": 4.3, "lifetime_ps": 18, "percent_of_heat": 2.8}, {"branch": 1, "at": "q = (1/5, 1/13, 0)", "equivalent_wavevectors": 4, "frequency_cm-1": 18, "speed_km_per_s": 2.3, "lifetime_ps": 57, "percent_of_heat": 2.5}, {"branch": 3, "at": "q = (0, 0, 1/3)", "equivalent_wavevectors": 2, "frequency_cm-1": 31, "speed_km_per_s": 3.7, "lifetime_ps": 20, "percent_of_heat": 2.0}, {"branch": 2, "at": "q = (1/5, 1/13, 1/3)", "equivalent_wavevectors": 8, "frequency_cm-1": 27, "speed_km_per_s": 2.3, "lifetime_ps": 18, "percent_of_heat": 1.8}, {"branch": 3, "at": "q = (0, 2/13, 0)", "equivalent_wavevectors": 2, "frequency_cm-1": 51, "speed_km_per_s": 3.9, "lifetime_ps": 30, "percent_of_heat": 1.6}], "heat_capacity_weighted_anharmonic_linewidth_percent_of_frequency": 1.6, "cubic_forces_at_classical_thermal_displacements_percent_of_harmonic": 20, "four_phonon_percent_of_heat_carrying_phonons_scattering": 5, "tunnelling_percent_of_conductivity": 8}, "ground_state": {"method": "r²SCAN+rVV10", "program": "dft", "energy_above_hull_meV_per_atom": 0, "magnetic_order": "none"}, "notes_on_the_results": {"notes": ["The conductivity would be 5% higher without four-phonon scattering, and unchanged in the relaxation-time approximation.", "Our own correction for the longest sound waves, which phono3py's mesh samples poorly, gives 12% of the conductivity.", "The grains' walls are taken to scatter every phonon. The conductivity in grains includes 0.16 W/(m K) of tunnelling, which was calculated again with the walls' scattering added to the modes' widths. The values by axis within one grain include tunnelling.", "Tunnelling isn't calculated again for the mean values without four-phonon scattering and with one isotope of each element, but is held at 0.16 W/(m K).", "By the fitted force constants, the lowest optical mode at Γ is 44 cm⁻¹, moving the atoms mostly along b, with 76% of its kinetic energy on Sb (39% on Sb2 and 23% on Sb3) and 21% on Ca; and the lowest mode of the waves that double the cell, at q = (0, 0, 1/2), is 29 cm⁻¹, moving the atoms mostly along b, with 73% of its kinetic energy on Sb (28% on Sb2 and 24% on Sb3) and 23% on Ca. Under 40 cm⁻¹ the fit can be off by tens of cm⁻¹, and can hide a weak instability. A mode can be low because its atoms are heavy, so these shares needn't show which atom is held most loosely.", "A separate calculation of its harmonic spectrum, by frozen waves, found no imaginary mode at its own wavevectors.", "The remaining notes are on the crystal's structure and ground state.", "The ground state's band edges weren't searched for again with spin–orbit coupling, so its gap with that may be too wide."]}, "run_times": {"this_property": ["Drawing of randomly displaced supercells: 2 s on 4 vCPUs (AMD EPYC).", "r²SCAN+rVV10 single point, 39 runs: from 40 s (112 atoms, 1 k-point) to 6.0 min (112 atoms, 4 k-points) on 4 vCPUs, summing to 73 min.", "r²SCAN+rVV10 single point, 3 runs (140 atoms, 2×2×2 k-mesh): 5 s each on one H100 GPU, summing to 16 s.", "r²SCAN+rVV10 single point, 12 runs: from 16 s (140 atoms, 1 k-point) to 1.7 min (140 atoms, 2×2×2 k-mesh) on 16 vCPUs, summing to 9.7 min.", "r²SCAN DFPT permittivity and Born charges with their ground state (28 atoms, 60 k-points, further k-points of its own for the field's response): 2.8 min on 16 vCPUs (Intel Xeon 6975P-C).", "phono3py and FourPhonon, phonon Boltzmann transport with three-phonon scattering and randomly sampled four-phonon processes, after a fit of force constants to given forces (28 atoms, 195 three-phonon q-points): 6.4 min on 16 vCPUs (AMD EPYC).", "Together these used 9.9 vCPU-hours and 16 s of an H100."]}}